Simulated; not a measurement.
{"formula": "KAsClF3", "space_group": "P-1", "property": "elastic stiffness", "method": {"name": "r²SCAN, from the stresses under strains of about 1% with the atoms relaxed, at 0 K", "program": "dft", "known_error": "In our tests of r²SCAN on semiconductors and insulators without moments, the bulk modulus was typically 6% from the measured one (167 crystals), and the shear modulus 4%, mostly too high (57)."}, "notes": ["The constants are the independent ones, in Voigt's notation, with x along a and y in the plane of a and b.", "The first three moduli are a polycrystal's, as Hill's means of Reuss's and Voigt's bounds, and they give the sound speeds and the Debye temperature. The hydrostatic bulk modulus is a single crystal's, in the limit of zero pressure. The minimum conductivity is Cahill's estimate of what vibrations alone would carry in the same solid fully disordered, at high temperature, and isn't the crystal's.", "An elastically stable crystal can still have unstable vibrations.", "The remaining notes are on the crystal's structure and ground state.", "The gap of a halide in r²SCAN is typically 25 to 35% too narrow, by our tests."], "values": {"bulk_modulus_GPa": 18.2, "shear_modulus_GPa": 8.6, "young_modulus_GPa": 22.2, "poisson_ratio": 0.3, "elastically_stable": true, "elastic_constants_GPa": {"C11": 28.8, "C12": 10.4, "C13": 15.2, "C22": 28.8, "C23": 13.2, "C33": 37.3, "C44": 8.7, "C55": 8.1, "C66": 9.9, "C14": 0.0, "C15": -5.1, "C16": -1.2, "C24": 0.1, "C25": -0.2, "C26": -0.6, "C34": -1.1, "C35": -3.6, "C36": -2.6, "C45": -1.1, "C46": -2.4, "C56": -0.5}, "density_g_per_cm3": 3.0, "hydrostatic_bulk_modulus_GPa": 17.2, "bulk_modulus_bounds_GPa": [17.2, 19.2], "shear_modulus_bounds_GPa": [8.0, 9.1], "universal_anisotropy_index": 0.76, "bulk_over_shear_modulus": 2.12, "young_moduli_along_x_y_z_GPa": [19.6, 22.4, 25.7], "linear_compressibilities_along_x_y_z_per_TPa": [25.5, 20.1, 12.5], "longitudinal_sound_speed_km_per_s": 3.14, "transverse_sound_speed_km_per_s": 1.69, "mean_sound_speed_km_per_s": 1.89, "debye_temperature_K": 210, "minimum_lattice_thermal_conductivity_W_per_m_K": 0.51}, "structure": {"cell": {"a": 4.546, "b": 7.243, "c": 8.028, "alpha": 111.26, "beta": 99.49, "gamma": 104.8}, "sites": [["K", "2i", 0.036, 0.3375, 0.1893], ["As", "2i", 0.3335, 0.1578, 0.7118], ["Cl", "2i", 0.4339, 0.7655, 0.5794], ["F", "2i", 0.2665, 0.1187, 0.9125], ["F", "2i", 0.2551, 0.7503, 0.1815], ["F", "2i", 0.35, 0.4262, 0.8087]], "relaxed_in": "r²SCAN", "starting_structure": "a calculated one from the Open Quantum Materials Database"}, "ground_state": {"method": "r²SCAN", "program": "dft", "energy_above_hull_meV_per_atom": 0, "magnetic_order": "none"}, "run_times": {"this_property": ["r²SCAN relaxation in a fixed cell for the elastic constants, 13 runs (12 atoms, 96 k-points): from 9 s (1 step) to 29 s (7 steps) on 16 vCPUs (Intel Xeon), summing to 4.3 min."]}}